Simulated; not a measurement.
{"formula": "La4YTe7", "space_group": "Cm", "property": "orbital make-up of the electronic states", "method": {"name": "r²SCAN+rVV10, with Löwdin's projections of the states", "program": "our DFT code", "known_error": "In our tests on 61 crystals, our DFT code and VASP agreed within 0.05 eV on a centre and 1 point on a share nine times in ten, but another choice of orbitals often changes a share by 10 to 60% of itself, and typically moves a centre by 0.1 eV, or by 0.3 for an early metal's d and 0.7 for a metal's p."}, "notes": ["Our DFT code projects the states on free atoms' orbitals, made orthogonal by Löwdin's method, and our own script averages over energy, so counts and shares are approximate.", "A shell's centre is the mean energy of the middle 80% of its filled states, over all its element's atoms, and its marks are the means around their 10% and 90% points. Its count includes its share of the bonds, so a formally empty shell has one too.", "Energies are from the Fermi level, and states are counted down to −12 eV, or −17 for La 5d, Y 4d, Te 5s and Te 5p. A shell may have gaps between its marks, so its centre is a mean and needn't be a level. Weight in a distant band can pull a mark far out, and the centre too.", "Densities of states are of both spins, and are converged to about 5%, except beside narrow peaks and in dips. Those at the Fermi level are averaged over about 0.1 eV, so beside a steep edge they take in its tail.", "The rest of the states lies in shells that aren't named, such as most elements' outer s, or in no orbital, as between the atoms. Most metals' empty p shells aren't projected on, so their neighbours' counts and shares take in part of that weight.", "The d shells of La and Y are wide enough to take in part of the neighbours' states, so their weight in the filled states and at the Fermi level can be too high.", "The f shell of La is empty in the free atom, so its count is mixed in from other states, and its weight in the filled states and at the Fermi level depends much on the projection.", "These states are calculated without spin–orbit coupling, which would split Te 5p."], "values": {"filled_shells": {"La 5d": {"electrons_per_atom": 1.9, "centre_eV": null, "lower_mark_eV": null, "upper_mark_eV": -1.5}, "La 4f": {"electrons_per_atom": 0.2, "centre_eV": -2.59, "lower_mark_eV": -4.7, "upper_mark_eV": -1.1}, "Y 4d": {"electrons_per_atom": 1.9, "centre_eV": null, "lower_mark_eV": null, "upper_mark_eV": -1.3}, "Te 5s": {"electrons_per_atom": 1.7, "centre_eV": -11.7, "lower_mark_eV": -12.1, "upper_mark_eV": -11.4}, "Te 5p": {"electrons_per_atom": 4.5, "centre_eV": -3.33, "lower_mark_eV": -4.6, "upper_mark_eV": -2.2}}, "states_at_the_fermi_level_per_eV_per_atom": 0.17, "mean_states_per_eV_per_atom_in_ranges_from_the_fermi_level": {"−1.5 to 0 eV": 0.058, "−0.3 to 0 eV": 0.16, "0 to 0.3 eV": 0.27, "0 to 1.5 eV": 2.79}, "shares_at_the_fermi_level_percent": {"La 5d": 61, "Y 4d": 15, "La 4f": 11, "Te 5p": 8, "the rest": 5}, "states_at_the_fermi_level_per_eV_per_atom_of_its_element": {"La 5d": 0.31, "La 4f": 0.057, "Y 4d": 0.3, "Te 5s": 0.001, "Te 5p": 0.022}}, "structure": {"cell": {"a": 14.824, "b": 4.414, "c": 13.435, "beta": 105.02}, "sites": [["La", "2a", 0, 0, 0], ["La", "2a", 0.111, 0, 0.4336], ["La", "2a", 0.3032, 0, 0.2003], ["La", "2a", 0.6992, 0, 0.8126], ["Y", "2a", 0.8816, 0, 0.5787], ["Te", "2a", 0.0342, 0, 0.7782], ["Te", "2a", 0.2668, 0, 0.6548], ["Te", "2a", 0.3379, 0, 0.9551], ["Te", "2a", 0.4854, 0, 0.4998], ["Te", "2a", 0.6618, 0, 0.0557], ["Te", "2a", 0.7396, 0, 0.36], ["Te", "2a", 0.9635, 0, 0.2197]], "relaxed_in": "r²SCAN+rVV10", "starting_structure": "a calculated one from the Alexandria database"}, "ground_state": {"method": "r²SCAN+rVV10", "program": "our DFT code", "energy_above_hull_meV_per_atom": 31, "magnetic_order": "none"}, "notes_on_the_results": {"notes": ["Part of La 5d lies far down, among the s bands, which pull its lower mark down to −9.6 eV, and can pull its centre too, which comes out at −3.77 eV, so neither is given as a value.", "Part of Y 4d lies far down, among the s bands, which pull its lower mark down to −9.6 eV, and can pull its centre too, which comes out at −3.85 eV, so neither is given as a value.", "Within 1.5 eV of the Fermi level the density of states, per eV and atom and averaged over about 0.1 eV, is highest (8.46) at +1.20 eV. Unaveraged, it is under 0.002, as in a gap or a very light band, from about −1.38 to −0.83 eV.", "The remaining notes are on the crystal's structure and ground state.", "The ground state's Fermi level lies about 0.8 eV above a gap of about 0.5 eV, with 1 electron between them for every 12 atoms."]}, "run_times": {"this_property": ["Our DFT code, r²SCAN+rVV10 single point with density of states (12 atoms, 243 k-points, 1,280-point k-mesh for the density of states): 2.5 min on 16 vCPUs (AMD EPYC)."]}}